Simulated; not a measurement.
{"formula": "Ba2Pd4GaGe3", "space_group": "P-4m2", "property": "optical response and colour of a metal", "method": {"name": "r²SCAN", "program": "dft", "known_error": "In our tests on 21 metals, its reflectance near 633 nm missed the measured one by 4 percentage points in the median, but by 19 to 28 in copper, TiN and AuAl₂, and in an earlier test by 38 in VN."}, "notes": ["The spectrum is that of independent particles, without local fields or spin–orbit coupling. The free electrons' damping isn't calculated, but taken as 0.1 eV. The transitions between bands are smeared by 0.1 eV, and their lifetimes, which would smooth peaks and dips, are left out.", "A reflectance is a flat surface's at normal incidence, and the colour is that of its mirror reflection in daylight. They and ε are means over polarisations. The film is free-standing and has that mean ε, and the sunlight is AM1.5G. The sphere is far smaller than the wavelength, and a value for a range is a mean over photon energy.", "The lowest plasmon is taken as the first energy at which ε₁ rises through zero with an ε₂ under 2, or under 5 if that zero is sharp. The strongest peak of energy loss can lie far higher. Over 8 eV ε₁ often grazes zero, so the plasmon can be many eV wide, and another zero could have counted. Its energy hasn't been tested against measurement."], "structure": {"cell": {"a": 4.502, "c": 10.408}, "sites": [["Ba", "2g", 0, 0.5, 0.2521], ["Pd", "1a", 0, 0, 0], ["Pd", "1b", 0.5, 0.5, 0], ["Pd", "2g", 0, 0.5, 0.6248], ["Ga", "1c", 0.5, 0.5, 0.5], ["Ge", "1d", 0, 0, 0.5], ["Ge", "2g", 0, 0.5, 0.8837]], "relaxed_in": "r²SCAN", "starting_structure": "a calculated one from the Alexandria database"}, "values": {"unscreened_plasma_energy_of_free_electrons_eV": 4.2, "least_unscreened_plasma_energy_over_polarisations_eV": 3.11, "polarisation_of_plasmon_and_onset": "across c", "lowest_plasmon_eV": 12.11, "interband_onset_eV": null, "reflectance_percent": {"450 nm": 44, "550 nm": 65, "633 nm": 66, "650 nm": 68}, "permittivity_at_633_nm": {"ε1": -9.6, "ε2": 11}, "interband_ε2": {"0.5 eV": 83, "0.75 eV": 53, "1 eV": 34, "1.25 eV": 25, "1.5 eV": 22, "2 eV": 11, "3 eV": 5.4, "5 eV": 6.7}, "plasmonic_quality_−ε1/ε2_at_633_nm": 0.84, "colour_CIELAB": {"L*": 84, "a*": -6, "b*": 19, "C*": 20}, "sunlight_absorbed_by_an_opaque_piece_percent": 35, "daylight_through_a_10_nm_film_percent": 40, "width_of_hyperbolic_range_eV": 0.0, "absorption_of_a_small_sphere_in_water_um2_per_um3": {"400 to 700 nm": 33, "700 to 1350 nm": 4.9}, "mean_interband_ε2_from_800_to_2500_nm": 40}, "ground_state": {"method": "r²SCAN", "program": "dft", "energy_above_hull_meV_per_atom": 53, "magnetic_order": "none"}, "notes_on_the_results": {"notes": ["The free electrons' plasma energy is 4.20 eV (4.6 across c and 3.1 along c). The plasmon is given for light polarised across c, where the crystal conducts best. That polarisation's ε₁ first rises through zero at 3.47 eV, but with an ε₂ of 6.1 that is too damped to count as a plasmon. The lowest zero that is sharp, or has little loss, is the plasmon at 12.11 eV.", "Up to 8 eV, the mean ε₂ of the transitions between bands has a local peak of 6.7 at 4.9 eV. For light polarised across c, the ε₂ of the transitions between bands is already over 1 at 0.3 eV, the lowest energy that is looked at, so no onset is given. A clear window, in which it stays under 1 just above the plasmon, is looked for only where the plasmon lies under 5 eV.", "At 633 nm, depending on the polarisation, it reflects 63% across c and 71% along c, a contrast of 8 points.", "Between 0.5 and 5 eV, a small sphere of it in water absorbs with its most prominent peak at 2.64 eV, where its cross-section for each volume is 57 μm² per μm³ and ε is −3.0 + 3.3i. The sphere's plasmon needs ε₁ near −3.5 and a small ε₂.", "From 2.88 eV to 3.47 eV, ε₁ is negative for one polarisation and positive for another, and that is the widest of several such stretches. But to count as hyperbolic it has to be larger in size than ε₂ in both, and no such range is 0.05 eV wide. Within that stretch it comes nearest at 2.98 eV, where ε is −1.2 + 6.2i across c and 0.78 + 3.9i along c."]}, "run_times": {"this_property": ["r²SCAN single point with independent-particle optics (10 atoms, 294 k-points, 147-point k-mesh for the optics, 169 bands, k·p interpolation between the k-points): 2.0 min on 4 vCPUs (AMD EPYC)."]}}